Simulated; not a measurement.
{"film": "borosilicate glass with four B to 15 Si", "guest": "Au", "charge": "+1", "method": "Plane-wave PAW DFT in our DFT code, at Γ, in fixed periodic cells with one added atom of the guest. Many starts were proposed by a learned potential, and r²SCAN found every structure here, with a cutoff of 330 eV, coarse grids and a held total spin. Energies are single points at those structures, with a free spin and the program's search for lower electronic states, in r²SCAN, r²SCAN+rVV10 and PBEsol at 570 eV, and in HSE06 and DD-PBE0 at 510 eV. (The cutoffs are smooth, and the program's warnings quote their upper ends, 10% higher.) Another method may prefer another site, spin or path than r²SCAN's. DD-PBE0 is PBE0 with 1/ε∞ of exact exchange, here 0.47. A full shell with a wide gap was tested for a magnetic state only in r²SCAN. There is no spin–orbit coupling, and no thermal or zero-point term. A cell's highest filled and lowest empty Kohn–Sham levels are given where they lie at the guest, shifted for its images, which can put them outside the gap.", "cells": "The film is modelled by 5 periodic cells, with no surface, which were chosen from 12 for a low energy and a wide gap. Each was built from chosen groups, with no dangling bond, by Wooten, Winer and Weaire's bond switching on our own rough springs, at a chosen 2.12 g/cm³, so its chemistry is assumed, and a deposited film has more defects. The learned potential PET-MAD-S 1.6 then relaxed each, with or without a brief anneal, and kept whichever of 40 or more local disturbances lowered it, and r²SCAN+rVV10 relaxed it to zero stress. This record uses 2 of them.", "check_against_measurements": "This film and charge haven't been checked. In the method's main check, which it missed, singly charged ions' barriers in SiO₂ and As₂Se₃ were about a quarter too low. Six looser comparisons were from 56% too low to 31% too high, and four disputed or doubtful measurements were missed by factors of 2 to 9.", "known_errors": "Cells' barriers scatter by a median 21% of their mean. A missed chain leaves a barrier too high, and a missed site too low. Searched twice as hard from another seed, 11 barriers under 2.8 eV moved by a mean of 7% (37% at worst). Higher ones are usually too high: 11 moved by a mean of 12% (39% at worst), mostly downwards. The RPA, at r²SCAN's structures, differed from 113 full shells' barriers by a mean of 4%, and VASP's r²SCAN from 14 barriers by 1%. In cells four times as large, 9 barriers at charge +1 moved by a mean of 1.4%, and 3 other saddles weren't found again. Real films have rarer and deeper traps, and other defects, than a few small cells do.", "film_alone": {"atoms_in_a_cell": {"Si": 30, "B": 8, "O": 72}, "density_g_per_cm3": 2.11, "r²SCAN_permittivity_at_Γ_as_a_median_of_three_cells": {"static": 3.62, "optical": 2.11}, "gap_at_Γ_eV": {"r²SCAN": 6.36, "r²SCAN+rVV10": 6.22, "PBEsol": 5.68, "HSE06": 7.48, "DD-PBE0": 10.54}}, "definitions": "A cell's barrier is the highest top on the lowest chain of hops found that takes the guest from its lowest site to a site at least 10 Å away, and counts from the lowest site. The search, in r²SCAN, pulled the guest from the low sites in many directions, ran elastic bands between some of them, converged the saddles that mattered, and relaxed to both sides of each. The other methods were run only at the first site and r²SCAN's one or two highest tops, so they can miss their own highest. It's that atom's own barrier, with no field and no other defect. The charge is the whole cell's, and the barrier has no correction for its images. The film's strain energy is that of its atoms as they stand, with the guest taken away, over the untouched film. Its lasting change compares the last site with the first, each emptied and relaxed. Two of the film's atoms count as bonded up to 0.33 Å over their covalent radii's sum, unless both are Si, Ge, B or P and they share two or more N, O or C neighbours. A bond is listed as broken or made only if their distance also changes by over 0.5 Å, and a metal's contacts with metals, Si or Ge aren't listed.", "this_charge's_mean_energy_over_the_stablest_at_mid-gap_eV": {"r²SCAN": 0.0, "HSE06": 0.0}, "mean_barrier_eV": {"r²SCAN": 0.95, "r²SCAN+rVV10": 0.96, "PBEsol": 1.01, "HSE06": 0.9, "DD-PBE0": 0.87}, "methods_spread_percent_of_r²SCAN's": 15, "methods_agree_on_the_cells'_order": true, "rates": {"about": "log₁₀ of the rate a second of such a move, from each method's mean barrier, with an assumed prefactor of 10¹³ a second, no field, and the film and the charge unchanged. An error of 0.2 eV is 1.5 powers of ten at 400 °C.", "100 °C": {"r²SCAN": 0.2, "r²SCAN+rVV10": 0.0, "PBEsol": -0.6, "HSE06": 0.8, "DD-PBE0": 1.2, "r²SCAN's_slowest_and_fastest_cells": [-0.3, 0.5]}, "400 °C": {"r²SCAN": 5.9, "r²SCAN+rVV10": 5.8, "PBEsol": 5.4, "HSE06": 6.3, "DD-PBE0": 6.5, "r²SCAN's_slowest_and_fastest_cells": [5.6, 6.1]}}, "by_cell": {"cell 1": {"search": "287 pulls and 11 bands met 80 sites and 47 converged saddles, in 12,340 force calls, of which the last 4,054 gained little or nothing.", "barrier_eV": {"r²SCAN": 0.92, "r²SCAN+rVV10": 0.93, "PBEsol": 0.97, "HSE06": 0.85, "DD-PBE0": 0.83}, "r²SCAN": {"lowest_site": {"film's_bonds_changed": "none", "neighbours_Å": "O 2.02, O 2.05", "guest's_Bader_charge_e": 0.56, "cell's_moment_μB": 0, "highest_filled_level": {"over_the_film's_valence_edge_eV": -0.43, "share_on_the_guest": 0.74}, "lowest_empty_level": {"over_the_film's_valence_edge_eV": 4.32, "share_on_the_guest": 0.44}, "film's_strain_energy_eV": 0.71, "atoms_within_3.6_Å_of_the_guest_xyz": "O -0.78 1.73 -0.71; O 0.95 -1.56 0.92; O 1.51 0.62 2.34; B -1.98 2.16 -0.06; Si 1.82 -0.96 2.23; B 0.82 -2.91 0.45; O -2.04 2.10 1.27; Si -0.06 2.55 -2.00; O -0.41 -3.28 0.09; O 1.51 2.23 -2.00; O 3.05 0.13 -1.63"}, "highest_top": {"distance_from_the_lowest_site_Å": 6.8, "film's_bonds_changed_since_then": "none", "neighbours_Å": "O 2.35, O 2.46", "guest's_Bader_charge_e": 0.65, "cell's_moment_μB": 0, "highest_filled_level": {"over_the_film's_valence_edge_eV": -0.52, "share_on_the_guest": 0.7}, "lowest_empty_level": {"over_the_film's_valence_edge_eV": 2.3, "share_on_the_guest": 0.61}, "film's_strain_energy_eV": 0.41, "atoms_within_3.6_Å_of_the_guest_xyz": "O -1.84 -0.29 1.45; O 1.66 1.52 1.01; O -0.28 2.40 -1.18; O 0.55 -2.69 0.56; O 2.15 1.46 -1.48; O -0.12 1.04 2.89; Si 1.45 1.02 2.56; B -2.62 -1.38 1.07; Si -1.70 0.86 2.63; Si 2.92 1.51 -0.04; O -2.01 -2.53 0.70; O 2.01 -0.50 2.59; Si 1.02 2.39 -2.17; O 2.83 -2.02 -0.65"}, "hops": [{"top_eV": 0.68, "neighbours_at_the_top_Å": "O 2.13, O 2.34, O 2.47", "next_site_eV": 0.41, "neighbours_there_Å": "O 2.14, O 2.14", "guest_moves_Å": 1.6, "film's_largest_move_Å": 0.4}, {"top_eV": 0.71, "neighbours_at_the_top_Å": "O 2.28, O 2.53", "next_site_eV": 0.45, "neighbours_there_Å": "O 2.09, O 2.10", "guest_moves_Å": 3.0, "film's_largest_move_Å": 0.5, "lesser_sites_passed": 1}, {"top_eV": 0.85, "neighbours_at_the_top_Å": "O 2.38", "next_site_eV": 0.16, "neighbours_there_Å": "O 2.06, O 2.09", "guest_moves_Å": 3.6, "film's_largest_move_Å": 0.3, "lesser_sites_passed": 2}, {"top_eV": 0.83, "neighbours_at_the_top_Å": "O 2.17, O 2.40, O 2.60", "next_site_eV": 0.53, "neighbours_there_Å": "O 2.07, O 2.07", "guest_moves_Å": 2.1, "film's_largest_move_Å": 0.5, "lesser_sites_passed": 1}, {"top_eV": 0.8, "neighbours_at_the_top_Å": "O 2.12, O 2.38, O 2.42", "next_site_eV": 0.35, "neighbours_there_Å": "O 2.07, O 2.08", "guest_moves_Å": 1.4, "film's_largest_move_Å": 0.4}, {"top_eV": 0.92, "neighbours_at_the_top_Å": "O 2.35, O 2.46", "next_site_eV": 0.63, "neighbours_there_Å": "O 2.02, O 2.03", "guest_moves_Å": 4.8, "film's_largest_move_Å": 1.4, "lesser_sites_passed": 1}], "film's_bonds_changed_at_the_end": "none", "lasting_change_in_the_film_eV": 0.0}}, "cell 2": {"search": "179 pulls and 7 bands met 72 sites and 24 converged saddles, in 8,639 force calls, of which the last 4,091 gained little or nothing.", "barrier_eV": {"r²SCAN": 0.98, "r²SCAN+rVV10": 0.99, "PBEsol": 1.06, "HSE06": 0.95, "DD-PBE0": 0.92}, "r²SCAN": {"lowest_site": {"film's_bonds_changed": "none", "neighbours_Å": "O 2.06, O 2.08", "guest's_Bader_charge_e": 0.58, "cell's_moment_μB": 0, "highest_filled_level": {"over_the_film's_valence_edge_eV": -0.41, "share_on_the_guest": 0.75}, "lowest_empty_level": {"over_the_film's_valence_edge_eV": 4.08, "share_on_the_guest": 0.48}, "film's_strain_energy_eV": 0.63, "atoms_within_3.6_Å_of_the_guest_xyz": "O -0.47 0.10 2.00; O 0.74 -0.22 -1.93; O 2.60 -1.07 -0.40; B 0.70 0.46 2.77; Si 2.34 -0.79 -1.97; Si -1.57 -1.01 2.63; O 1.73 -0.40 2.71; Si -0.09 0.10 -3.35; O -1.64 -0.05 -2.99; O -2.88 -0.83 1.76"}, "highest_top": {"distance_from_the_lowest_site_Å": 3.6, "film's_bonds_changed_since_then": "none", "neighbours_Å": "O 2.32, O 2.56", "guest's_Bader_charge_e": 0.67, "cell's_moment_μB": 0, "highest_filled_level": {"over_the_film's_valence_edge_eV": -0.62, "share_on_the_guest": 0.72}, "lowest_empty_level": {"over_the_film's_valence_edge_eV": 2.09, "share_on_the_guest": 0.63}, "film's_strain_energy_eV": 0.4, "atoms_within_3.6_Å_of_the_guest_xyz": "O -0.64 -0.54 -2.16; O -1.67 -1.54 1.18; O 0.58 -1.23 2.35; O 1.89 -0.41 -2.26; Si -1.04 -1.26 2.64; Si 0.59 0.11 -3.06; O 0.47 2.80 1.34; B -1.20 -1.82 -2.34; O -1.62 -2.49 -1.25; O -0.37 3.14 -1.18; O -1.47 0.23 3.08; Si -2.26 -2.70 0.20; O 0.54 1.70 -3.10"}, "hops": [{"top_eV": 0.83, "neighbours_at_the_top_Å": "O 2.43, O 2.48, O 2.58", "next_site_eV": 0.35, "neighbours_there_Å": "O 2.17, O 2.18", "guest_moves_Å": 2.3, "film's_largest_move_Å": 0.5}, {"top_eV": 0.98, "neighbours_at_the_top_Å": "O 2.32, O 2.56", "next_site_eV": 0.18, "neighbours_there_Å": "O 2.09, O 2.10", "guest_moves_Å": 4.9, "film's_largest_move_Å": 0.3, "lesser_sites_passed": 1}, {"top_eV": 0.68, "neighbours_at_the_top_Å": "O 2.43, O 2.46, O 2.53", "next_site_eV": 0.2, "neighbours_there_Å": "O 2.10, O 2.15", "guest_moves_Å": 3.4, "film's_largest_move_Å": 0.3, "lesser_sites_passed": 2}, {"top_eV": 0.77, "neighbours_at_the_top_Å": "O 2.25, O 2.44, O 2.51", "next_site_eV": 0.3, "neighbours_there_Å": "O 2.07, O 2.09", "guest_moves_Å": 3.9, "film's_largest_move_Å": 0.5, "lesser_sites_passed": 3}, {"top_eV": 0.75, "neighbours_at_the_top_Å": "O 2.37, O 2.44, O 2.51", "next_site_eV": 0.37, "neighbours_there_Å": "O 2.05, O 2.09", "guest_moves_Å": 3.4, "film's_largest_move_Å": 0.3, "lesser_sites_passed": 2}, {"top_eV": 0.98, "neighbours_at_the_top_Å": "O 2.26, O 2.44", "next_site_eV": 0.72, "neighbours_there_Å": "O 2.19, O 2.19", "guest_moves_Å": 4.4, "film's_largest_move_Å": 0.7, "lesser_sites_passed": 3}], "film's_bonds_changed_at_the_end": "none", "lasting_change_in_the_film_eV": 0.0}}}, "run_times": ["further relaxations at one charge, in r²SCAN at the searches' cutoff, in our DFT code, 2 runs (111 atoms): 102 to 123 s each on one H100.", "a stretch of the search for hops, in r²SCAN at the searches' cutoff, in our DFT code, 3 runs (111 atoms): 432 to 864 s each on one H100.", "bands that could complete a lower chain, in r²SCAN at the searches' cutoff, in our DFT code (111 atoms): 49 s on one H100.", "single points in r²SCAN, with the search for lower states, in our DFT code, 6 runs (110 to 111 atoms): 122 to 526 s each on 8 vCPUs (AMD EPYC 9755).", "single points in r²SCAN, then r²SCAN+rVV10, then PBEsol, with the search for lower states, in our DFT code, 6 runs (111 atoms): 136 to 148 s each on 8 vCPUs (AMD EPYC 9755).", "single points in HSE06, then DD-PBE0, with the search for lower states, in our DFT code, 6 runs (111 atoms): 16 to 26 s each on one H100.", "relaxations of the film with the guest taken out, in r²SCAN at the searches' cutoff, in our DFT code, 2 runs (110 atoms): 262 to 278 s each on 4 vCPUs (AMD EPYC 9755)."]}